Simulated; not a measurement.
{"material": "amorphous Zr₀.₈Ba₀.₂O₁.₈ on GaN", "family": "amorphous insulators on GaN and silicon carbide", "design": {"channel": "GaN", "host": "Zr", "guest": "Ba", "share": 0.2, "nitrogen": 0}, "what": "one cell of amorphous Zr₀.₈Ba₀.₂O₁.₈", "formula": "Ba7Zr28O63", "method": "Quenched from the melt with the learned potential PET-MAD, which also gave the vibrations, and relaxed with its cell in r²SCAN (our DFT code). The gap with vibrations is from one snapshot, so its difference from the gap at rest is noisy. A gap is at Γ. It passes over one filled level for every 20 anions, and up to as many empty ones that are spread over fewer than ten atoms. The optical permittivity is from r²SCAN in VASP.", "check_against_measurements": {"summary": "Barriers for holes were compared with 18 photoemission values from three groups, mostly of simple oxides on GaN. A change of insulator within one group's values was 0.63 eV off, against 1.03 eV for predicting no change, but among the metal oxides alone it was hardly better than predicting no change. Barriers for electrons failed the same check (1.6 eV off, no better than no change), and oxynitrides, the interface's own dipole and the other properties are unchecked.", "properties": {"barrier for holes": {"bar": "missed, with an error in a change of 0.63 eV, where 0.5 was allowed and predicting no change gives 1.03", "least_change_taken_as_resolved": "0.65 eV"}}, "failed": {"barrier for electrons": "an error in a change of 1.63 eV, against a bar of 0.50 and 1.60 for predicting no change"}}, "known_limit": "Against 12 measured cases on GaN and SiC, ten of this method's conduction edges were within about 0.8 eV, as often high as low. MgO's was about 3 eV too low, and that of an oxide of Al and Ti 1.5 eV too high. So a change in the barrier for electrons between insulators was no better than predicting none.", "caveats": ["By our own rule, a cell is partly crystallised if its cations' strongest Bragg peak is over half a perfect crystal's. Glassy ones have 0.15 to 0.4 of it, and some lie between.", "The hybrid's gaps of these glasses can miss those of real films by about 2 eV either way. Silica's is 9.9 eV against a measured 8.9 (Afanas'ev and Stesmans, 2000), and MgO's barriers on GaN are 2.3 eV for holes and 0.1 for electrons, against a measured 1.2 and 2.8 (Supardan and colleagues, 2019)."], "quench_ps": 13.8, "partly_crystallised": false, "density_g_cm3": 4.98, "optical_permittivity_zz": 3.939, "gap_ev": {"r2scan": 4.24, "hse06": 5.301, "dielectric_dependent_pbe0": 6.099, "dielectric_dependent_pbe0_with_vibrations": 5.739}, "cations": {"Ba": {"anions_around": 6.571, "median_bond_angstrom": 2.771}, "Zr": {"anions_around": 5.929, "median_bond_angstrom": 2.102}}, "largest_force_left_ev_angstrom": 0.03, "structure_from_learned_potential": {"lattice_angstrom": [[11.48, 0.0, 0.0], [0.0, 11.48, 0.0], [0.0, 0.0, 11.48]], "sites_fractional": [["O", 0.4987, 0.3633, 0.0578], ["Zr", 0.8297, 0.05, 0.7203], ["O", 0.8703, 0.3607, 0.6771], ["O", 0.8131, 0.5745, 0.9229], ["Zr", 0.6043, 0.7145, 0.4887], ["Zr", 0.9332, 0.8785, 0.4432], ["O", 0.3548, 0.1826, 0.931], ["Zr", 0.8935, 0.5732, 0.4987], ["O", 0.2403, 0.9522, 0.6518], ["O", 0.6244, 0.9056, 0.1556], ["Zr", 0.3735, 0.2562, 0.1109], ["O", 0.5859, 0.7428, 0.3176], ["O", 0.6848, 0.9805, 0.8017], ["O", 0.2945, 0.1512, 0.7222], ["O", 0.0557, 0.8617, 0.3223], ["Zr", 0.6534, 0.9509, 0.983], ["Zr", 0.2651, 0.2987, 0.8126], ["Zr", 0.1153, 0.0698, 0.0438], ["O", 0.2195, 0.9603, 0.9416], ["Zr", 0.6616, 0.6539, 0.9787], ["O", 0.9986, 0.9392, 0.0443], ["O", 0.9386, 0.377, 0.955], ["Zr", 0.8093, 0.2444, 0.0054], ["Ba", 0.4094, 0.9014, 0.2027], ["O", 0.7909, 0.7107, 0.4385], ["O", 0.1215, 0.404, 0.8363], ["O", 0.7013, 0.1115, 0.0394], ["O", 0.8893, 0.8571, 0.8171], ["O", 0.7895, 0.4534, 0.4384], ["Zr", 0.158, 0.0119, 0.3467], ["O", 0.045, 0.0099, 0.4908], ["O", 0.9811, 0.7479, 0.5627], ["Ba", 0.5894, 0.4676, 0.2525], ["O", 0.8442, 0.2269, 0.3832], ["O", 0.4703, 0.8077, 0.5683], ["O", 0.1007, 0.742, 0.8824], ["O", 0.7124, 0.3422, 0.8938], ["O", 0.8141, 0.9068, 0.3132], ["O", 0.3739, 0.8343, 0.8099], ["Zr", 0.3429, 0.0196, 0.8338], ["Zr", 0.4564, 0.4536, 0.6116], ["Zr", 0.5417, 0.8578, 0.7443], ["Ba", 0.1357, 0.6692, 0.252], ["O", 0.3108, 0.5341, 0.586], ["O", 0.112, 0.2009, 0.9087], ["O", 0.0432, 0.5416, 0.4295], ["Zr", 0.9942, 0.2827, 0.7753], ["O", 0.1909, 0.2308, 0.1152], ["Zr", 0.7458, 0.4633, 0.7746], ["Zr", 0.1133, 0.3543, 0.0186], ["O", 0.0306, 0.4264, 0.1692], ["O", 0.4055, 0.3132, 0.5338], ["O", 0.8661, 0.1667, 0.8567], ["O", 0.7454, 0.6095, 0.1523], ["O", 0.4157, 0.3897, 0.7828], ["O", 0.3272, 0.6125, 0.8825], ["O", 0.3643, 0.3347, 0.2815], ["Zr", 0.73, 0.7845, 0.2247], ["Ba", 0.5686, 0.2017, 0.7907], ["O", 0.4731, 0.0089, 0.6896], ["O", 0.9553, 0.1781, 0.1116], ["O", 0.5935, 0.5489, 0.8435], ["Ba", 0.1958, 0.3794, 0.4554], ["O", 0.6377, 0.3914, 0.6506], ["O", 0.9796, 0.6584, 0.0922], ["O", 0.5952, 0.7918, 0.9006], ["O", 0.6035, 0.2729, 0.4062], ["Ba", 0.2049, 0.7103, 0.6568], ["Zr", 0.2631, 0.7624, 0.9407], ["O", 0.4572, 0.1397, 0.2135], ["O", 0.5484, 0.5588, 0.4944], ["O", 0.7768, 0.8041, 0.0365], ["O", 0.4923, 0.9945, 0.9363], ["O", 0.1347, 0.2797, 0.6549], ["Zr", 0.3828, 0.9623, 0.5284], ["O", 0.9992, 0.1078, 0.6998], ["Zr", 0.9593, 0.2727, 0.2584], ["O", 0.2783, 0.7491, 0.1057], ["Zr", 0.8437, 0.7705, 0.6795], ["O", 0.8326, 0.9254, 0.5892], ["O", 0.4967, 0.0426, 0.426], ["O", 0.7394, 0.1583, 0.6249], ["O", 0.2835, 0.3988, 0.9917], ["O", 0.2716, 0.1151, 0.4662], ["Zr", 0.1513, 0.0999, 0.6133], ["Zr", 0.8828, 0.5101, 0.0796], ["Zr", 0.44, 0.4949, 0.9424], ["Zr", 0.4372, 0.2099, 0.3874], ["O", 0.5206, 0.5998, 0.0614], ["Ba", 0.6869, 0.094, 0.2761], ["O", 0.6679, 0.7579, 0.6588], ["O", 0.8432, 0.5912, 0.6728], ["O", 0.2063, 0.0137, 0.1811], ["O", 0.086, 0.1901, 0.3323], ["Zr", 0.9568, 0.7942, 0.9741], ["O", 0.8017, 0.3599, 0.1518], ["Zr", 0.7438, 0.3004, 0.5151], ["O", 0.2857, 0.8929, 0.3974]]}, "structure_after_r2scan": {"lattice_angstrom": [[11.663, -0.046, -0.146], [-0.046, 11.571, 0.004], [-0.146, 0.004, 11.179]], "sites_fractional": [["O", 0.4966, 0.3677, 0.0574], ["Zr", 0.8277, 0.0525, 0.7156], ["O", 0.866, 0.3623, 0.6719], ["O", 0.8114, 0.5731, 0.9237], ["Zr", 0.5966, 0.7161, 0.4892], ["Zr", 0.9336, 0.8744, 0.4416], ["O", 0.3552, 0.1807, 0.9341], ["Zr", 0.8882, 0.5756, 0.494], ["O", 0.2392, 0.9515, 0.6559], ["O", 0.6269, 0.9072, 0.1576], ["Zr", 0.3724, 0.2601, 0.1097], ["O", 0.5816, 0.747, 0.3158], ["O", 0.6875, 0.9817, 0.7979], ["O", 0.293, 0.1511, 0.7213], ["O", 0.0521, 0.8563, 0.3167], ["Zr", 0.6606, 0.95, 0.9854], ["Zr", 0.2623, 0.2983, 0.8111], ["Zr", 0.12, 0.0721, 0.0406], ["O", 0.222, 0.9607, 0.9409], ["Zr", 0.6635, 0.6523, 0.9813], ["O", 0.0042, 0.9437, 0.0494], ["O", 0.941, 0.3791, 0.9519], ["Zr", 0.8151, 0.2437, 0.0046], ["Ba", 0.414, 0.9086, 0.2033], ["O", 0.7893, 0.7117, 0.422], ["O", 0.1207, 0.4039, 0.8318], ["O", 0.7101, 0.1109, 0.04], ["O", 0.8876, 0.8535, 0.8257], ["O", 0.7802, 0.4583, 0.433], ["Zr", 0.1553, 0.0037, 0.3447], ["O", 0.0467, 0.0007, 0.492], ["O", 0.9748, 0.743, 0.5652], ["Ba", 0.5944, 0.467, 0.2562], ["O", 0.8456, 0.2333, 0.3855], ["O", 0.4666, 0.807, 0.5687], ["O", 0.0988, 0.7431, 0.8896], ["O", 0.7137, 0.3398, 0.8934], ["O", 0.8152, 0.9128, 0.3125], ["O", 0.3765, 0.8345, 0.8143], ["Zr", 0.3449, 0.0189, 0.8339], ["Zr", 0.4555, 0.4537, 0.6113], ["Zr", 0.5409, 0.8613, 0.746], ["Ba", 0.1457, 0.6687, 0.2626], ["O", 0.312, 0.5337, 0.5779], ["O", 0.114, 0.2037, 0.9042], ["O", 0.0377, 0.5382, 0.4347], ["Zr", 0.9944, 0.2835, 0.769], ["O", 0.1915, 0.233, 0.1165], ["Zr", 0.7432, 0.463, 0.7747], ["Zr", 0.1136, 0.3565, 0.0194], ["O", 0.0352, 0.4248, 0.1738], ["O", 0.4045, 0.3115, 0.5355], ["O", 0.87, 0.1693, 0.8525], ["O", 0.7487, 0.6069, 0.155], ["O", 0.4122, 0.3901, 0.7833], ["O", 0.3229, 0.6145, 0.8813], ["O", 0.3642, 0.3339, 0.2834], ["Zr", 0.731, 0.7829, 0.2323], ["Ba", 0.5664, 0.2016, 0.7907], ["O", 0.4698, 0.01, 0.6883], ["O", 0.9617, 0.1809, 0.1082], ["O", 0.5924, 0.5471, 0.8424], ["Ba", 0.1972, 0.3778, 0.4479], ["O", 0.6342, 0.3903, 0.6489], ["O", 0.9811, 0.6566, 0.1015], ["O", 0.6026, 0.7916, 0.901], ["O", 0.6023, 0.271, 0.4063], ["Ba", 0.2008, 0.7018, 0.6562], ["Zr", 0.2622, 0.7643, 0.942], ["O", 0.4601, 0.1441, 0.2106], ["O", 0.5441, 0.5602, 0.4929], ["O", 0.7813, 0.8038, 0.0448], ["O", 0.5008, 0.9938, 0.9315], ["O", 0.1354, 0.2784, 0.6497], ["Zr", 0.376, 0.9604, 0.5287], ["O", 0.9958, 0.112, 0.6916], ["Zr", 0.9624, 0.2715, 0.2606], ["O", 0.2807, 0.7507, 0.111], ["Zr", 0.8406, 0.7704, 0.683], ["O", 0.8352, 0.923, 0.5885], ["O", 0.4897, 0.0389, 0.425], ["O", 0.7345, 0.1577, 0.6201], ["O", 0.283, 0.399, 0.9912], ["O", 0.2696, 0.1074, 0.4656], ["Zr", 0.1493, 0.0988, 0.6126], ["Zr", 0.8857, 0.5101, 0.0828], ["Zr", 0.438, 0.4984, 0.9417], ["Zr", 0.4391, 0.208, 0.3883], ["O", 0.5224, 0.6034, 0.0621], ["Ba", 0.687, 0.0942, 0.2808], ["O", 0.6673, 0.7652, 0.6564], ["O", 0.8318, 0.5923, 0.6689], ["O", 0.2124, 0.0178, 0.1812], ["O", 0.0825, 0.182, 0.3379], ["Zr", 0.9597, 0.7962, 0.9845], ["O", 0.8096, 0.3582, 0.153], ["Zr", 0.7454, 0.3048, 0.5156], ["O", 0.2797, 0.8837, 0.3958]]}, "run_times": ["r²SCAN and HSE06 on the channel's crystal in our DFT code (4 atoms): 11 s on 16 vCPUs (Intel Xeon).", "melt, quench and vibrations of the glass with PET-MAD, 6 runs (98 atoms): 1,676 to 2,927 s each on 4 vCPUs (AMD EPYC).", "r²SCAN relaxation of the glass in our DFT code, 6 runs (98 atoms): 143 to 767 s each on 16 vCPUs (AMD EPYC, Intel Xeon).", "levels of the glass in our DFT code, once with HSE06 and twice with dielectric-dependent PBE0, 6 runs (98 atoms): 213 to 556 s each on 16 vCPUs (AMD EPYC, Intel Xeon).", "melt and quench of the insulator on the channel with PET-MAD, 10 runs (275 atoms): 570 to 2,862 s each on 16 vCPUs (AMD EPYC, Intel Xeon).", "r²SCAN relaxation of the stack in our DFT code, 10 runs (365 atoms): 287 to 977 s each on 16 vCPUs (AMD EPYC, Intel Xeon)."]}